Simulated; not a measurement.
{"series": "Knocking atoms off bare Al(100), then modified (added Cl: 4 in the cell, or 3.1 per nm²), along the normal", "what_changes": "the kicked atoms", "about": "These values are gathered from the members' own records, and the series may have further members that aren't given here. A pair of members is compared in the methods that have both. The methods disagree on it if two put it in opposite orders, each by more than any stated margin, and it's otherwise too close to tell if one is within that margin. Signs are counted likewise. A percentage is null where the mean size is within the margin. Agreement between methods doesn't show that they're right.", "quantities": [{"quantity": "the least kick that takes it off, in eV", "methods_and_checks": ["Molecular dynamics in r²SCAN in VASP, on few k-points, with each threshold found to within 3%. Where surfaces are compared, each has one site, chosen for its few bonds to the host, and beside a foreign atom if any is. It needn't be the easiest site. A group's atoms all get the same velocity, and the threshold for a recoil of just one of them could be quite different. A sample was searched again in other functionals. Three thresholds in r²SCAN were checked against electron-beam damage. A threshold's largest part is the energy to free an atom, which was checked by 24 elements' cohesive energies, without zero-point or spin–orbit terms. In r²SCAN those are a mean of 0.36 eV (6%) off, and the differences between elements 0.51 eV (25%), of which 94% have the right sign. The three thresholds meet the marks that were set beforehand, but those differences miss theirs, of 20%, so a comparison between elemental solids is rough."], "members": [{"member": "AlCl from atom 65, with 7 bonds to Al", "r²SCAN": 4.24}, {"member": "AlCl from atom 69, with 3 bonds to Al and Cl", "r²SCAN": 4.88}, {"member": "Cl from atom 83, with 1 bond to Al", "note": "ClAl leaves.", "r²SCAN": 4.64}]}, {"quantity": "the frozen removal energy, in eV", "methods_and_checks": ["In VASP, on few k-points. The energy to take the kicked atoms far away with every atom frozen, theirs and the slab's, as single points on the r²SCAN structure. The slab and the free atoms are each neutral, and each the lowest that a few starting spins led to. The other methods start from r²SCAN's electronic states, and only rVV10 has long-range dispersion. Nothing relaxes, so it's more than a desorption energy. It can't be measured."], "members": [{"member": "AlCl from atom 65, with 7 bonds to Al", "r²SCAN": 3.31, "r²SCAN+rVV10": 3.58, "PBEsol": 3.3, "RPBE": 2.38}, {"member": "AlCl from atom 69, with 3 bonds to Al and Cl", "r²SCAN": 3.01, "r²SCAN+rVV10": 3.2, "PBEsol": 2.95, "RPBE": 2.21}, {"member": "Cl from atom 83, with 1 bond to Al", "r²SCAN": 4.66, "r²SCAN+rVV10": 4.72, "PBEsol": 4.76, "RPBE": 4.33}], "agreement": {"margin": 0.1, "all methods": {"on_each_member's_sign": {"agree": 3, "disagree": 0}, "on_each_pair's_order": {"agree": 3, "disagree": 0}}, "r²SCAN+rVV10 against r²SCAN": {"on_each_member's_sign": {"agree": 3, "disagree": 0}, "on_each_pair's_order": {"agree": 3, "disagree": 0}, "mean_difference": 0.173, "mean_absolute_difference_as_percent_of_the_mean_size": 4.7, "mean_absolute_difference_in_changes_between_members_as_percent_of_their_mean_size": 12.7}, "PBEsol against r²SCAN": {"on_each_member's_sign": {"agree": 3, "disagree": 0}, "on_each_pair's_order": {"agree": 3, "disagree": 0}, "mean_difference": 0.01, "mean_absolute_difference_as_percent_of_the_mean_size": 1.5, "mean_absolute_difference_in_changes_between_members_as_percent_of_their_mean_size": 9.7}, "RPBE against r²SCAN": {"on_each_member's_sign": {"agree": 3, "disagree": 0}, "on_each_pair's_order": {"agree": 3, "disagree": 0}, "mean_difference": -0.687, "mean_absolute_difference_as_percent_of_the_mean_size": 18.8, "mean_absolute_difference_in_changes_between_members_as_percent_of_their_mean_size": 36.4}}}]}